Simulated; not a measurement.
{"formula": "K2BaNb2O7", "space_group": "I4/mmm", "property": "refractive index and optical absorption", "method": {"name": "r²SCAN by independent particles, moved to HSE06's gap, without excitons, local fields, phonons or spin–orbit coupling", "program": "dft", "known_error": "In our tests on 54 crystals with direct gaps over 1.2 eV, it missed the refractive index measured below the gap by 3% on average, while Abbe numbers were about a quarter too high, and absorption near the edge was often only half the measured."}, "notes": ["The onsets share the error of HSE06's gap. In our tests on 25 oxides of early transition metals to which it gave 2 to 4 eV, HSE06 missed the measured gap, mostly an edge of absorption, by 0.4 eV on average, and was usually too wide.", "The remaining notes are on the crystal's structure and ground state.", "The gap in r²SCAN is typically 20 to 30% too narrow, by our tests."], "values": {"refractive_index_at_long_wavelengths": 2.05, "electronic_permittivity": 4.2, "refractive_index_at_589_nm": 2.11, "refractive_index_at_589_nm_by_polarisation": {"across c": 2.1, "along c": 2.14}, "birefringence_at_long_wavelengths": 0.04, "birefringence_at_589_nm": 0.035, "abbe_number": 23, "onset_of_direct_absorption_at_1_per_μm_eV": 4.06, "onset_above_band_gap_eV": 1.2, "onset_of_direct_absorption_at_10_per_μm_eV": 4.15, "direct_absorption_at_589_nm_per_μm": 0, "efficiency_of_an_ideal_solar_cell_0.5_μm_thick_by_direct_absorption_percent": 0.3}, "structure": {"cell": {"a": 4.025, "c": 21.872}, "sites": [["K", "4e", 0, 0, 0.1919], ["Ba", "2a", 0, 0, 0], ["Nb", "4e", 0, 0, 0.4006], ["O", "2b", 0, 0, 0.5], ["O", "4e", 0, 0, 0.3168], ["O", "8g", 0, 0.5, 0.0922]], "relaxed_in": "r²SCAN", "starting_structure": "a calculated one, made by putting other elements into a structure from the Materials Project or the Crystallography Open Database and relaxing it with the learned potential PET-OMat"}, "ground_state": {"method": "r²SCAN", "program": "dft", "energy_above_hull_meV_per_atom": 0, "magnetic_order": "none"}, "notes_on_the_results": {"notes": ["Every transition is moved up by 0.95 eV, which makes the least direct gap 3.23 eV, as in HSE06. The band gap in HSE06 is 2.86 eV, and without phonons nothing is absorbed between the two.", "The transition across r²SCAN's least direct gap, at Γ, is weak: its Kane energy 2|p|²/m is 0.08 eV, as a mean over polarisations (0.12 across c and 0.00 along c). That is summed over the 2 transitions within about 0.03 eV of the lowest. The first transition at that point whose mean Kane energy is 1 eV or more lies 0.86 eV higher.", "Direct absorption that is under 1 per μm, but can still matter in a thick piece, begins at the least direct gap of 3.23 eV.", "Some polarisation reaches 1 per μm at 4.06 eV, and at 4.78 eV all of them do, a spread of 0.73 eV. By axis, it is first reached at 4.06 eV across c and 4.78 eV along c.", "Up to 10 eV, the mean ε₂, smoothed by 0.1 eV, has a peak of 6.3 at 6.4 eV.", "Sunlight (AM1.5G) offers 2.7 mA/cm² above the band gap of 2.86 eV, of which a film 500 nm thick on a mirror, with no reflection at its front, absorbs 0.1 by direct transitions. With only the radiative loss of a perfect absorber with that gap, a film's efficiency would be 0.3%. With so indirect a gap a real film also absorbs with a phonon's help, as silicon does, and could be far more efficient."]}, "run_times": {"this_property": ["HSE06 single point with band energies (12 atoms, 64 k-points, bands at 2 k-points): 11 s on 16 vCPUs (AMD EPYC).", "r²SCAN single point with independent-particle optics (12 atoms, 100 k-points, 50-point k-mesh for the optics, 101 bands, k·p interpolation between the k-points): 21 s on 4 vCPUs (AMD EPYC).", "r²SCAN single point with independent-particle optics (12 atoms, 100 k-points, 1 k-point for the optics, 33 empty bands): 12 s on 4 vCPUs (Intel Xeon).", "Together these used 5.1 vCPU-minutes."]}}